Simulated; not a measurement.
{"title": "Selective deposition: Ru(tmm)(CO)₃ [tricarbonyl(trimethylenemethane)ruthenium] on a layer of the inhibitor Hacac [acetylacetone (enol)] on bare Pt(111)", "layer": {"each_molecule_binds_by": "Hacac → C₅H₇O₂* + ½ H₂", "molecules_in_the_full_cell": 4, "molecules_per_nm2": 2.4, "note": "The layer is taken as given here, whether or not it would form and last at a process's temperature."}, "notation": "A star marks what is bound to the surface, and an inhibitor's group is written as its formula in square brackets.", "series": [{"series": "Selective deposition: Ru(tmm)(CO)₃ [tricarbonyl(trimethylenemethane)ruthenium] on a layer of Hacac [acetylacetone (enol)] on each surface", "what_changes": "the surface"}, {"series": "Selective deposition: each precursor on a layer of Hacac [acetylacetone (enol)] on bare Pt(111)", "what_changes": "the precursor"}, {"series": "Selective deposition: Ru(tmm)(CO)₃ [tricarbonyl(trimethylenemethane)ruthenium] on a layer of each inhibitor on bare Pt(111)", "what_changes": "the inhibitor"}], "method": {"slab": "The slab was cut from the bulk crystal, with 4 atomic layers. The lowest 2 are held at the bulk's places. Its pattern was then repeated in a wider cell. Learned potentials proposed the layer's packing. For this record DFT relaxed all but the 50 held atoms of the slab's 156 (Pt₁₀₀C₂₀H₂₈O₈), in a periodic cell of 13.88 by 13.88 Å at 120° (1.67 nm²) that is 27.5 Å high. Those atoms and that height are the full layer's.", "dft": "Plane-wave PAW DFT, with a cutoff of 570 eV (around which the plane waves fade out), a 2×2 mesh of k-points shifted from Γ by 0.5 and 0.5 of a step, Gaussian smearing of 0.2 eV and a dipole correction. Each gas is one molecule in a box, at the same cutoff. Structures were converged on r²SCAN+rVV10's own forces, to 0.05 eV/Å, or at worst 0.1, unless a doubt says otherwise, by our optimiser, in which a learned potential only chooses the next point. Each energy is then a single point with a search for lower electronic states, magnetic ones included. The values in optB88-vdW and rev-vdW-DF2 are such single points on r²SCAN+rVV10's structures, and not those methods' own minima or saddles.", "search": "The structures were proposed by the potential PET-MAD (PET-MAD-S 1.6, learned from r²SCAN without spin), with D3(BJ) added. For binding, the whole precursor was dropped on the layer from up to 32 starts, and the lowest were briefly annealed with the layer. A reaction's own start counts as bound too, unless the potential's way in to it has a hump that would hinder it. A lower start behind such a hump is noted, or listed as a reaction if it binds by over 1.8 eV. Each search's energies count from the lowest, in DFT, of a few forms of the layer alone, among them any lower one that it had itself made. These reactions were searched, unless a note says otherwise: the sort that is fastest on the clean face and up to two others, at the roomiest places that the layer leaves, and the likeliest of a few sorts of attack on the inhibitor. For each, the precursor was lowered into the layer from up to 32 starts, held with its bonds half made, and annealed. The lowest structures were climbed to saddles, or scanned along those bonds. Where the top was low, the precursor was also drawn back out by stages, to look for a higher point on its way in. DFT then converged the best path's top and its products, but didn't follow the path between them. A saddle has a negative curvature in DFT along the reacting bonds, and may have soft unstable motions besides. Where none was reached, the top is a structure that springs held, without the springs' energy, which can lie above or below the true saddle. Where the way in has a top too, the values are for the one whose free energy at 500 K is estimated to be higher, and each rate takes whichever is higher by its own method and temperature. A second learned potential also annealed some of the best structures, and its structure is used where DFT found that clearly lower. A lower pose or path, or another reaction altogether, may exist.", "states": "All of these are r²SCAN+rVV10's, unless a key names another method. An atom's number is its place in the cell, and a bonded neighbour is any atom within about 1.3 times the sum of the covalent radii, which at a saddle can be a mere contact. Energies count from the surface before the step, with any arriving gas far away. The dipole is the whole cell's, and is positive where its positive end is on top. The room above a site is the mean distance to the inhibitors' nearest heavy atom from points 1.5, 3 and 4.5 Å above it, each counted up to 6 Å. Positions are those of the precursor and the atoms that hold it, with the vacuum along +z.", "rates": "Rates are by transition-state theory, from each named method's energies on r²SCAN+rVV10's structures, with a value for each temperature. The spread is the range of the methods' logarithms. rev-vdW-DF2 and optB88-vdW are close kin, so their agreement shows little. Gases are ideal, with their translation, rigid rotation, symmetry number and spin. Estimated vibrations come from a rule of ours, which turns a gas's rigid motions into soft vibrations and is fitted to calculated ones, so their prefactors are only typical ones. On 919 calculated states, most of them outside that fit, it misses the free energy's thermal part by 12% on average (about 13-fold in a rate at 280 °C), and by far more with bulky ligands, so it's shifted to match a like calculated state where there is one. For a bulky precursor that is bonded or reacting on an insulator's layer, that shift instead comes from fits of ours to how tightly its structure is held, made on about 4,000 calculated states. With each face left out in turn, they miss those states' thermal part by 5% on average (about threefold in a rate at 250 °C). They're less sure in the most crowded states, and at a top that is no saddle. On a conductor's layer the same fits are used, and are less sure, since they were made on insulators. They're corrected there by half of their mean miss on the clean face, for that precursor or else for others. Every site is taken to cover 0.2 nm², to match the calculated one, to ignore its neighbours and to trap each molecule that strikes it while it's empty. Desorption follows from that by detailed balance. “At once” marks a constant over kT/h, about 10¹³ s⁻¹, where this theory fails and no spread is given. A reaction's rate is how fast an unreacted site is converted for good, if that were its only reaction. A product can fall back until its by-product leaves, or until a further step uses it up, which is assumed to take a second. Only the time that a site spends unreacted is counted, so a rate can exceed that step's. An H atom that splits off an arriving molecule on a metal is assumed not to return. The rate includes the wait for a molecule, so it can't exceed the collisions, and methods that all reach that limit may still differ on the barrier. Tunnelling, other conformers and a weakly bound molecule's free gliding are left out, so the spread isn't the whole error. These are single steps on an ideal face, and not rates of growth."}, "known_errors": ["This method's transition states missed our check against measurements: r²SCAN+rVV10 put 18 of 19, mostly of small molecules on silicon and metals, lower against the gas than experiments do, and was off by 0.38 eV on average (76% of their mean size, or 3.7 decades in a rate at 250 °C), and rev-vdW-DF2 by 0.30 eV (59%). A second check judged r²SCAN+rVV10's mean errors by pass marks that we fixed beforehand. Its measurements are mostly of small molecules, and its desorptions mostly of weakly bound ones, near 200 K. The 55 free-energy barriers to desorption from metals were 22% off, mostly too high, which passes, but is no better than guessing one value for all (rev-vdW-DF2 was 30% off, mostly too low, and misses). Without Au and Ag r²SCAN+rVV10's error is 32%, which would miss. The 31 on bare oxides and graphite were 18% off, which passes (rev-vdW-DF2 was 29% off, and misses). The 20 prefactors of desorption were 1.5 decades off, mostly too high, which only just passes, but is no better than guessing one value for all. The 16 free-energy barriers to a first reaction on metals were 26% off, mostly too low, which misses (rev-vdW-DF2 was 26% off, mostly too low, and misses). The 14 free-energy barriers to a layer's decomposition on metals were 51% off, mostly too high, which misses, and is no better than guessing one value for all (rev-vdW-DF2 was 50% off, and misses). The worst was four times too high, in a perfect layer that left its fragments no free site, and 3 more layers gave no value. The 10 chances that a precursor reacts at a collision were 4.2 decades off, too high in 8, which misses, and is no better than guessing one value for all (rev-vdW-DF2 was 4.0 decades off, too high in 8, and misses). About half of those references are our estimates from the dose that saturates a face, whereas the calculation is for its best site. The 12 chances that H₂ or CH₄ reacts at a collision with a metal were 1.6 decades off, too high in 12, which passes (rev-vdW-DF2 was 1.0 decades off, too high in 10, and passes). The 43 full layers' densities were 27% off, which misses. On metals the outcome was right for 42 of 43 molecules that react on heating, and 18 of 27 that leave whole, which misses. Another 5 of its slowest cases hadn't ended. No rate was checked for a precursor of Mo, Ru or Hf, on a native oxide, or for any precursor on a layer.", "The layer is one packing in a small periodic cell, on an ideal slab, and a missing molecule repeats in every cell. A real layer has a range of gaps, and boundaries and dirt, and can spread aside to make room. A co-reactant can also change it, as by hydrolysing a silane's remaining ligands. So these numbers don't say whether a real film grows. No barrier in a layer has been checked against a measurement.", "Forty cases on layers were searched again, from another seed and with twice the effort. In r²SCAN+rVV10, 76 bound states moved by 0.06 eV on average (5% of the binding), and three were lower by 0.2 to 0.9 eV. 126 reactions' tops moved by 0.15 eV (13% of their mean distance from the gas's level): 12 were lower by 0.2 to 1.3 eV, and 14 higher by 0.2 to 1.0. So the fastest rate at 250 °C moved over a hundredfold on 17 of 75 faces. Both searches share their potentials and their rules for sites, and can miss the same path.", "Outside the rates, energies are electronic ones, extrapolated to no smearing, with no zero-point, thermal or entropy terms and no spin–orbit coupling. They hold for this slab and coverage, and the slab's size wasn't varied for this case.", "These are calculated steps on ideal slabs, and no forecast of whether or where a film grows, even where the methods agree. A rule that we built on such steps called 22 of 50 published cases of selective deposition rightly (44%), where always saying “no selectivity” gets 25."], "on_the_full_layer": {"the_layer_alone": {"room_above_the_roomiest_site_Å": 2.9, "work_function_eV": 4.16, "dipole_e_Å": 1.54}, "binding": {"value": {"quantity": "adsorption energy of the whole precursor, which is negative where it binds", "eV": {"r²SCAN+rVV10": -0.68, "optB88-vdW": -0.8, "rev-vdW-DF2": -0.57}, "agreement": "The slab's 3 methods with dispersion agree on the sign, and span 0.23 eV, or 34% of r²SCAN+rVV10's value."}, "held_by": "no bond or hydrogen bond, going by distances", "shortest_distances_Å": {"its H to an inhibitor's O": 2.39}, "height_of_its_Ru_above_the_undisturbed_layer's_highest_heavy_atom_Å": 2.7, "bader_charge_of_the_bound_molecule_e": -0.01}, "reactions": [{"sort": "scission of its Ru–CO bond", "equation": "Ru(tmm)(CO)₃ → Ru(tmm)(CO)₂* + CO*"}, {"sort": "scission of one of its C–H bonds", "equation": "Ru(tmm)(CO)₃ → C₇H₅O₃Ru* + H*, by C–H scission", "outcome": "DFT converged a saddle, which in the learned potential leads from the whole precursor to the products. On the way in between the inhibitors, the potential found no hump that lay above both its own top of the reaction and a level 1.1 eV under the gas.", "values": [{"quantity": "energy of the saddle, from the layer and the gas apart", "eV": {"r²SCAN+rVV10": 2.05, "optB88-vdW": 2.18, "rev-vdW-DF2": 2.29}, "agreement": "The slab's 3 methods with dispersion agree on the sign, and span 0.24 eV, or 12% of r²SCAN+rVV10's value."}, {"quantity": "barrier, from the bound precursor to the saddle", "eV": {"r²SCAN+rVV10": 2.73, "optB88-vdW": 2.98, "rev-vdW-DF2": 2.86}, "agreement": "The slab's 3 methods with dispersion span 0.25 eV, or 9% of r²SCAN+rVV10's value."}, {"quantity": "that top less the same reaction's on the clean face, each from its own reactants apart, in its own cell and at its own best site, which needn't be the same one", "eV": {"r²SCAN+rVV10": 5.08, "optB88-vdW": 4.39, "rev-vdW-DF2": 4.62}, "agreement": "The slab's 3 methods with dispersion agree on the sign, and span 0.69 eV, or 14% of r²SCAN+rVV10's value."}, {"quantity": "reaction energy with all the products on the surface, from the layer and the gas apart", "eV": {"r²SCAN+rVV10": 1.14, "optB88-vdW": 1.25, "rev-vdW-DF2": 1.43}, "agreement": "The slab's 3 methods with dispersion agree on the sign, and span 0.29 eV, or 25% of r²SCAN+rVV10's value."}], "states": [{"state": "the reaction's top", "energy_eV": 2.05, "lengths_Å": {"C158–H163": 1.55, "H163–Pt80": 1.66, "C158–Pt80": 2.09}, "height_of_its_Ru_above_the_undisturbed_layer's_highest_heavy_atom_Å": 1.4, "bonded_neighbours_Å": {"Pt80": "H163 1.66, C158 2.09, 9 Pt at 2.79 to 2.95", "C158": "H162 1.09, C159 1.38, Pt80 2.09", "H163": "Pt80 1.66"}, "bader_charges_e": {"Pt80": 0.08, "C158": -0.21, "H163": 0.09}, "work_function_eV": 4.42, "dipole_e_Å": 1.3}, {"state": "the products on the surface", "energy_eV": 1.14, "lengths_Å": {"C158–H163": 3.09, "H163–Pt80": 2.99, "C158–Pt80": 1.98}, "height_of_its_Ru_above_the_undisturbed_layer's_highest_heavy_atom_Å": 1.7, "bonded_neighbours_Å": {"Pt80": "C158 1.98, 8 Pt at 2.76 to 3.04", "C158": "H162 1.09, C159 1.41, Pt80 1.98", "H163": "Pt83 1.54"}, "bader_charges_e": {"Pt80": 0.14, "C158": -0.14, "H163": -0.01}, "work_function_eV": 4.68, "dipole_e_Å": 1.06}]}, {"sort": "an attack at a lone pair of the inhibitor's O", "equation": "[C₅H₇O₂]* + Ru(tmm)(CO)₃ → [C₅H₇O₂]Ru(tmm)(CO)₂* + CO", "outcome": "DFT converged a saddle. On the way in between the inhibitors, the potential found no hump that lay above both its own top of the reaction and a level 1.1 eV under the gas.", "doubts": ["Some of these results are doubtful; see the notes after them."], "values": [{"quantity": "energy of the saddle, from the layer and the gas apart", "eV": {"r²SCAN+rVV10": 1.17, "optB88-vdW": 0.98, "rev-vdW-DF2": 1.27}, "agreement": "The slab's 3 methods with dispersion agree on the sign, and span 0.29 eV, or 25% of r²SCAN+rVV10's value."}, {"quantity": "barrier, from the bound precursor to the saddle", "eV": {"r²SCAN+rVV10": 1.85, "optB88-vdW": 1.78, "rev-vdW-DF2": 1.84}, "agreement": "The slab's 3 methods with dispersion span 0.07 eV, or 4% of r²SCAN+rVV10's value."}, {"quantity": "reaction energy with all the products on the surface, from the layer and the gas apart", "eV": {"r²SCAN+rVV10": 0.79, "optB88-vdW": 0.57, "rev-vdW-DF2": 0.9}, "agreement": "The slab's 3 methods with dispersion agree on the sign, and span 0.33 eV, or 42% of r²SCAN+rVV10's value."}, {"quantity": "reaction energy with its last product in the gas, from the layer and the gas apart", "eV": {"r²SCAN+rVV10": 0.97, "optB88-vdW": 0.81, "rev-vdW-DF2": 1.06}, "agreement": "The slab's 3 methods with dispersion agree on the sign, and span 0.25 eV, or 26% of r²SCAN+rVV10's value."}], "states": [{"state": "the reaction's top", "energy_eV": 1.17, "lengths_Å": {"Ru157–O107": 2.68, "Ru157–C168": 2.79}, "height_of_its_Ru_above_the_undisturbed_layer's_highest_heavy_atom_Å": 2.5, "bonded_neighbours_Å": {"O107": "C105 1.25", "Ru157": "C172 1.88, C170 1.88, C159 2.07, C161 2.13, C160 2.27, C158 2.27", "C168": "O169 1.14"}, "bader_charges_e": {"O107": -1.21, "Ru157": 0.88, "C168": 1.13}, "work_function_eV": 4.35, "dipole_e_Å": 1.36}, {"state": "the products on the surface", "energy_eV": 0.79, "lengths_Å": {"Ru157–O107": 2.3, "Ru157–C168": 6.81}, "height_of_its_Ru_above_the_undisturbed_layer's_highest_heavy_atom_Å": 1.9, "bonded_neighbours_Å": {"O107": "C105 1.26, Ru157 2.30", "Ru157": "C170 1.88, C172 1.88, C159 2.07, C161 2.15, C160 2.26, C158 2.26, O107 2.30", "C168": "O169 1.12"}, "bader_charges_e": {"O107": -1.22, "Ru157": 0.9, "C168": 1.19}, "work_function_eV": 4.47, "dipole_e_Å": 1.26}, {"state": "the surface without what leaves", "energy_eV": 0.97, "lengths_Å": {"Ru157–O107": 2.31}, "height_of_its_Ru_above_the_undisturbed_layer's_highest_heavy_atom_Å": 1.9, "bonded_neighbours_Å": {"O107": "C105 1.26, Ru157 2.31", "Ru157": "C170 1.88, C172 1.88, C159 2.07, C161 2.15, C160 2.25, C158 2.26, O107 2.31"}, "bader_charges_e": {"O107": -1.22, "Ru157": 0.9}, "work_function_eV": 4.49, "dipole_e_Å": 1.24}], "positions_Å": {"the reaction's top": "C105 1.25 -1.82 15.74; O107 2.27 -2.44 16.12; Ru157 2.78 -2.38 18.76; C158 3.44 -4.50 19.26; C159 2.17 -4.09 19.76; C160 1.11 -3.92 18.83; C161 2.26 -3.02 20.73; H162 4.29 -4.55 19.93; H163 3.47 -5.15 18.39; H164 0.17 -3.53 19.18; H165 1.08 -4.53 17.94; H166 1.35 -2.58 21.11; H167 3.10 -3.01 21.42; C168 5.00 -3.05 17.22; O169 6.03 -3.35 17.61; C170 4.28 -1.38 19.30; O171 5.14 -0.77 19.77; C172 1.67 -0.86 18.66; O173 0.96 0.04 18.67"}, "notes_on_the_results": {"doubts": ["Its saddle wasn't followed down to the reactants and the products."]}}], "rates": {"celsius": [150, 250, 350], "gas_pressure_Pa": 10, "log10_collisions_with_a_site_per_second": [4.2, 4.2, 4.1], "the_whole_molecule": {"vibrations": "estimated", "entropy_of_adsorption_J_per_mol_K_at_250_C_and_1_bar": -184, "desorption": {"log10_prefactor_per_second_at_250_C": 17.6, "arrhenius_activation_energy_eV_at_250_C": {"r²SCAN+rVV10": 0.57, "optB88-vdW": 0.68}, "log10_rate_constant_per_second": {"r²SCAN+rVV10": [10.7, 12.1, 12.9], "rev-vdW-DF2": [12.1, "at once", "at once"], "optB88-vdW": [9.4, 11.0, 12.0], "spread": [2.7, null, null]}}, "log10_share_of_sites_taken_if_it_did_not_react": {"r²SCAN+rVV10": [-6.5, -7.9, -8.8], "rev-vdW-DF2": [-7.9, -9.0, -9.7], "optB88-vdW": [-5.2, -6.8, -7.9], "spread": [2.7, 2.2, 1.8]}}, "reactions": [{"equation": "Ru(tmm)(CO)₃ → Ru(tmm)(CO)₂* + CO*"}, {"equation": "Ru(tmm)(CO)₃ → C₇H₅O₃Ru* + H*, by C–H scission", "note": "By r²SCAN+rVV10 at 150 °C its H could return within a second, so its rate holds only if that H is carried off.", "vibrations": "estimated", "over_its_transition_state_from_the_bound_molecule": {"log10_prefactor_per_second_at_250_C": 11.5, "log10_rate_constant_per_second": {"r²SCAN+rVV10": [-19.2, -13.3, -9.3], "rev-vdW-DF2": [-20.7, -14.5, -10.3], "optB88-vdW": [-22.1, -15.7, -11.3], "spread": [2.9, 2.4, 2.0]}}, "log10_rate_per_site_per_second_if_it_were_the_only_reaction": {"r²SCAN+rVV10": [-25.7, -21.2, -18.1], "rev-vdW-DF2": [-28.6, -23.6, -20.1], "optB88-vdW": [-27.3, -22.5, -19.2], "spread": [2.9, 2.4, 2.0]}}, {"equation": "[C₅H₇O₂]* + Ru(tmm)(CO)₃ → [C₅H₇O₂]Ru(tmm)(CO)₂* + CO, where the inhibitor's group is in square brackets", "vibrations": "estimated", "over_its_transition_state_from_the_bound_molecule": {"log10_prefactor_per_second_at_250_C": 12.7, "arrhenius_activation_energy_eV_at_250_C": {"r²SCAN+rVV10": 1.8, "rev-vdW-DF2": 1.79, "optB88-vdW": 1.73}, "log10_rate_constant_per_second": {"r²SCAN+rVV10": [-8.8, -4.7, -1.9], "rev-vdW-DF2": [-8.7, -4.6, -1.8], "optB88-vdW": [-7.9, -4.0, -1.3], "spread": [0.9, 0.7, 0.6]}}, "log10_reverse_rate_constant_per_second": {"r²SCAN+rVV10": [7.9, 8.7, 9.2], "rev-vdW-DF2": [7.8, 8.7, 9.2], "optB88-vdW": [7.5, 8.4, 9.0], "spread": [0.4, 0.3, 0.2]}, "desorption_of_its_by_product": "at once", "log10_chance_that_a_colliding_molecule_reacts_before_it_leaves": {"r²SCAN+rVV10": [-19.5, -16.7, -14.8], "rev-vdW-DF2": [-20.8, -17.8, -15.7], "optB88-vdW": [-17.3, -14.9, -13.3], "spread": [3.5, 2.9, 2.4]}, "log10_rate_per_site_per_second_if_it_were_the_only_reaction": {"r²SCAN+rVV10": [-15.3, -12.6, -10.7], "rev-vdW-DF2": [-16.6, -13.6, -11.6], "optB88-vdW": [-13.1, -10.8, -9.2], "spread": [3.5, 2.8, 2.4]}}]}}, "on_the_layer_with_one_molecule_missing": {"the_layer_alone": {"room_above_the_roomiest_site_Å": 4.9, "work_function_eV": 4.36, "dipole_e_Å": 1.35}, "binding": {"value": {"quantity": "adsorption energy of the whole precursor, which is negative where it binds", "eV": {"r²SCAN+rVV10": -2.78, "optB88-vdW": -2.08, "rev-vdW-DF2": -2.05}, "agreement": "The slab's 3 methods with dispersion agree on the sign, and span 0.73 eV, or 26% of r²SCAN+rVV10's value."}, "held_by": "bonding of its C to the face's Pt, bonding of its Ru to the face's Pt and hydrogen bonding of its O to an inhibitor's H", "shortest_distances_Å": {"its C to the face's Pt": 1.97}, "height_of_its_Ru_above_the_undisturbed_layer's_highest_heavy_atom_Å": -1.4, "bader_charge_of_the_bound_molecule_e": -0.29}, "reactions": [{"sort": "scission of its Ru–CO bond", "equation": "Ru(tmm)(CO)₃ → Ru(tmm)(CO)₂* + CO*", "outcome": "DFT converged a saddle, which in the learned potential leads from the whole precursor to the products. On the way in between the inhibitors, the potential found no hump that lay above both its own top of the reaction and a level 1.1 eV under the gas.", "values": [{"quantity": "energy of the saddle, from the layer and the gas apart", "eV": {"r²SCAN+rVV10": -2.59, "optB88-vdW": -1.85, "rev-vdW-DF2": -1.83}, "agreement": "The slab's 3 methods with dispersion agree on the sign, and span 0.76 eV, or 29% of r²SCAN+rVV10's value."}, {"quantity": "barrier, from the bound precursor to the saddle", "eV": {"r²SCAN+rVV10": 0.18, "optB88-vdW": 0.23, "rev-vdW-DF2": 0.22}, "agreement": "The slab's 3 methods with dispersion span 0.05 eV, or 28% of r²SCAN+rVV10's value."}, {"quantity": "that top less the same reaction's on the clean face, each from its own reactants apart, in its own cell and at its own best site, which needn't be the same one", "eV": {"r²SCAN+rVV10": 1.1, "optB88-vdW": 1.18, "rev-vdW-DF2": 1.16}, "agreement": "The slab's 3 methods with dispersion agree on the sign, and span 0.08 eV, or 7% of r²SCAN+rVV10's value."}, {"quantity": "reaction energy with all the products on the surface, from the layer and the gas apart", "eV": {"r²SCAN+rVV10": -2.61, "optB88-vdW": -1.82, "rev-vdW-DF2": -1.81}, "agreement": "The slab's 3 methods with dispersion agree on the sign, and span 0.80 eV, or 31% of r²SCAN+rVV10's value."}], "states": [{"state": "the reaction's top", "energy_eV": -2.59, "lengths_Å": {"Ru143–C156": 2.68, "Ru143–Pt84": 2.57, "C156–Pt81": 1.86}, "height_of_its_Ru_above_the_undisturbed_layer's_highest_heavy_atom_Å": -1.4, "bonded_neighbours_Å": {"Pt81": "C156 1.86, 9 Pt at 2.79 to 3.01", "Pt84": "Ru143 2.57, 9 Pt at 2.63 to 2.87", "Ru143": "C154 1.86, C158 1.89, C144 2.22, C145 2.42, Pt84 2.57, Pt80 2.63, Pt83 2.85", "C156": "O157 1.16, Pt81 1.86"}, "bader_charges_e": {"Pt81": 0.11, "Pt84": -0.14, "Ru143": 0.68, "C156": 1.01}, "work_function_eV": 4.23, "dipole_e_Å": 1.48}, {"state": "the products on the surface", "energy_eV": -2.61, "lengths_Å": {"Ru143–C156": 2.97, "Ru143–Pt84": 2.57, "C156–Pt81": 1.83}, "height_of_its_Ru_above_the_undisturbed_layer's_highest_heavy_atom_Å": -1.3, "bonded_neighbours_Å": {"Pt81": "C156 1.83, 9 Pt at 2.79 to 2.97", "Pt84": "Ru143 2.57, 9 Pt at 2.64 to 2.88", "Ru143": "C154 1.86, C158 1.88, C144 2.22, C145 2.38, Pt84 2.57, Pt80 2.65, Pt83 2.83", "C156": "O157 1.15, Pt81 1.83"}, "bader_charges_e": {"Pt81": 0.12, "Pt84": -0.15, "Ru143": 0.68, "C156": 1.06}, "work_function_eV": 4.22, "dipole_e_Å": 1.49}], "positions_Å": {"the reaction's top": "Pt80 4.09 3.96 12.78; Pt81 5.54 6.38 13.06; Pt83 5.52 1.54 13.07; Pt84 6.96 3.97 12.61; Pt88 8.34 1.59 13.02; Pt89 9.63 4.05 12.98; Ru143 5.70 3.76 14.85; C144 7.17 3.63 16.52; C145 8.01 3.31 15.44; C146 8.39 1.92 15.07; C147 8.96 4.33 14.94; H148 7.27 4.60 16.98; H149 6.84 2.83 17.18; H150 9.45 1.77 15.31; H151 7.80 1.16 15.59; H152 9.85 4.24 15.57; H153 8.57 5.35 15.07; C154 4.56 4.02 16.29; O155 3.88 4.09 17.22; C156 5.92 6.43 14.87; O157 6.21 6.85 15.91; C158 5.43 1.89 15.03; O159 5.26 1.13 15.96"}}], "not_searched": ["No further reaction was searched, since in the learned potential the precursor reacts freely with the face itself."], "rates": {"celsius": [150, 250, 350], "gas_pressure_Pa": 10, "log10_collisions_with_a_site_per_second": [4.2, 4.2, 4.1], "the_whole_molecule": {"vibrations": "estimated", "entropy_of_adsorption_J_per_mol_K_at_250_C_and_1_bar": -235, "desorption": {"log10_prefactor_per_second_at_250_C": 20.2, "arrhenius_activation_energy_eV_at_250_C": {"r²SCAN+rVV10": 2.68, "rev-vdW-DF2": 1.95, "optB88-vdW": 1.99}, "log10_rate_constant_per_second": {"r²SCAN+rVV10": [-11.7, -5.6, -1.5], "rev-vdW-DF2": [-3.1, 1.4, 4.4], "optB88-vdW": [-3.5, 1.1, 4.1], "spread": [8.6, 7.0, 5.9]}}, "log10_share_of_sites_taken_if_it_did_not_react": {"r²SCAN+rVV10": [0.0, 0.0, 0.0], "rev-vdW-DF2": [0.0, 0.0, -0.5], "optB88-vdW": [0.0, 0.0, -0.3], "spread": [0.0, 0.0, 0.5]}}, "reactions": [{"equation": "Ru(tmm)(CO)₃ → Ru(tmm)(CO)₂* + CO*", "note": "By r²SCAN+rVV10 at 150 °C its product mostly falls back, so its rate rests on the assumed further step, and would be higher if that is quicker, as when its parts move apart on the metal or one of them desorbs.", "vibrations": "estimated", "over_its_transition_state_from_the_bound_molecule": {"log10_prefactor_per_second_at_250_C": 13.0, "arrhenius_activation_energy_eV_at_250_C": {"r²SCAN+rVV10": 0.16, "rev-vdW-DF2": 0.2, "optB88-vdW": 0.21}, "log10_rate_constant_per_second": {"r²SCAN+rVV10": [11.1, 11.4, 11.7], "rev-vdW-DF2": [10.7, 11.1, 11.4], "optB88-vdW": [10.5, 11.0, 11.3], "spread": [0.6, 0.4, 0.4]}}, "log10_reverse_rate_constant_per_second": {"r²SCAN+rVV10": [12.6, 12.6, 12.6], "rev-vdW-DF2": ["at once", 12.9, 12.9], "optB88-vdW": ["at once", "at once", 13.0], "spread": [null, null, 0.4]}, "log10_rate_of_first_reaching_its_product_per_site_per_second": {"r²SCAN+rVV10": [4.2, 4.2, 4.1], "rev-vdW-DF2": [4.2, 4.2, 4.1], "optB88-vdW": [4.2, 4.2, 4.1], "spread": [0.0, 0.0, 0.0]}, "log10_rate_per_site_per_second": {"r²SCAN+rVV10": [-1.5, -1.1, -0.9], "rev-vdW-DF2": [-2.3, -1.8, -1.9], "optB88-vdW": [-2.7, -2.1, -2.0], "spread": [1.2, 1.0, 1.1]}}]}}, "run_times": ["annealing of the layer with the learned potential PET-MAD and D3(BJ), 2 runs (142 to 156 atoms): 558 to 563 s each on 16 vCPUs (AMD EPYC).", "search for the precursor's poses on the layer with the learned potential PET-MAD and D3(BJ), 2 runs (159 to 173 atoms): 958 to 1,290 s each on 16 vCPUs (AMD EPYC).", "search for the precursor's reaction in the layer with the learned potential PET-MAD and D3(BJ), 4 runs (159 to 173 atoms): 2,161 to 3,548 s each on 16 vCPUs (AMD EPYC).", "r²SCAN+rVV10 relaxation of a molecule in the DFT code, with the learned potential PET-MAD choosing the steps, 2 runs (2 to 17 atoms): 12 to 77 s each on 8 vCPUs (AMD EPYC).", "r²SCAN+rVV10 single point of a molecule in the DFT code, with a search for lower electronic states, 2 runs (2 to 17 atoms): 19 to 88 s each on 8 vCPUs (AMD EPYC).", "r²SCAN+rVV10 relaxation, with the learned potential PET-MAD choosing the steps, 11 runs (142 to 173 atoms): 114 to 1,872 s each on 16 vCPUs (AMD EPYC, Intel Xeon).", "anneals by molecular dynamics, and relaxations with a learned potential, and not DFT, 8 runs (159 to 173 atoms): 78 to 199 s each on one shared H100.", "r²SCAN+rVV10 single point, with a search for lower electronic states, 10 runs (142 to 173 atoms): 2,277 to 5,274 s each on 16 vCPUs (AMD EPYC, Intel Xeon).", "r²SCAN+rVV10 search for a saddle in the DFT code, with the learned potential PET-MAD choosing the steps, 6 runs (159 to 173 atoms): 493 to 5,969 s each on 16 vCPUs (AMD EPYC, Intel Xeon).", "a run of the DFT code that needed more memory, 4 runs (159 to 171 atoms): 887 to 1,309 s each on 16 vCPUs (AMD EPYC, Intel Xeon).", "r²SCAN+rVV10 single point, with a search for lower electronic states, 3 runs (159 to 171 atoms): 1,239 to 3,374 s each on 32 vCPUs (AMD EPYC, Intel Xeon).", "rev-vdW-DF2 single point, with a search for lower electronic states, 13 runs (142 to 173 atoms): 1,102 to 3,987 s each on 16 vCPUs (AMD EPYC, Intel Xeon).", "optB88-vdW single point, with a search for lower electronic states, 12 runs (142 to 173 atoms): 876 to 4,160 s each on 16 vCPUs (AMD EPYC, Intel Xeon).", "rev-vdW-DF2 single point of a molecule in the DFT code, with a search for lower electronic states, 2 runs (2 to 17 atoms): 11 to 53 s each on 8 vCPUs (AMD EPYC, Intel Xeon).", "optB88-vdW single point of a molecule in the DFT code, with a search for lower electronic states, 2 runs (2 to 17 atoms): 10 to 62 s each on 8 vCPUs (AMD EPYC, Intel Xeon).", "optB88-vdW single point, with a search for lower electronic states (159 atoms): 689 s on 32 vCPUs (AMD EPYC)."]}